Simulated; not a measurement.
{"formula": "WCrPt14", "space_group": "P4/mmm", "property": "altermagnetism and spin splitting", "method": {"name": "r²SCAN", "program": "dft", "known_error": "Its classing of a given order agreed with a second analysis for all 137 antiferromagnets in our tests, so it is as sure as the calculated order and structure."}, "notes": ["In the calculated order, spins are opposed in all of the Cr–Cr pairs at 5.55 Å and in none at 7.85 Å. The real crystal's pattern can be another.", "The values leave out spin–orbit coupling.", "The remaining notes are on the crystal's structure and ground state.", "r²SCAN puts the magnetic metals Cr, Fe and Co too low in energy beside many of their compounds, so one that has been made can seem unstable, most of all where that element is among its competing phases.", "r²SCAN can give a metal moments that are too large, or that the real one lacks, and can choose the wrong order."], "values": {"is_altermagnet": false, "largest_spin_moment_within_a_sphere_μB": 3.01}, "structure": {"cell": {"a": 5.549, "c": 7.878}, "sites": [["W", "1a", 0, 0, 0], ["Cr", "1c", 0.5, 0.5, 0], ["Pt", "1b", 0, 0, 0.5], ["Pt", "1d", 0.5, 0.5, 0.5], ["Pt", "2e", 0, 0.5, 0.5], ["Pt", "2f", 0, 0.5, 0], ["Pt", "8r", 0.2494, 0.2494, 0.2408]], "relaxed_in": "r²SCAN", "starting_structure": "a calculated one from the Alexandria database"}, "ground_state": {"method": "r²SCAN", "program": "dft", "energy_above_hull_meV_per_atom": 18, "magnetic_order": "antiferromagnetic"}, "notes_on_the_results": {"notes": ["It isn't an altermagnet, since a translation takes one spin's atoms to the other's, which makes the two spins' bands the same at every k-point. None of the orders that were searched is one."]}}